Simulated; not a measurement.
{"film": "amorphous InGaZnO₄", "defect": "one added F", "series": "Added F atoms in amorphous InGaZnO₄, from site to site", "method": "Plane-wave PAW DFT in our DFT code, at the one k-point (¼, ¼, ¼) and at the film's own fixed lattice. r²SCAN found the structures, with the middle of a smooth cutoff at 330 eV in the searches and then at 540 eV. HSE06, DD-PBE0 and HISS are single points at those structures, at 510 eV. DD-PBE0 has 1/ε∞ = 0.276 of exact exchange, by the film's calculated ε∞, and HISS is a double range-separated hybrid. An even number of electrons was relaxed without spin, and then tested for a lower magnetic state in r²SCAN, but not in the hybrids. \"HSE06, relaxed\" is no single point, but has each structure converged again in HSE06. At each charge DFT relaxed starting structures about the site. Where a first round of those gave a form of the wanted sort, with an even number of electrons, a learned potential proposed more. The lowest form of that sort was taken, which needn't be the lowest in the cell. Where hops were searched, it then settled, step by step, into any lower minimum that it reaches with its charge kept, either over less than 0.2 eV or, if that minimum is no hop away, by a way no higher than its lowest hop. The film wasn't annealed about it. Only the ion F⁻ was searched, between the film's atoms or in the place of an O that it pushes out. The first starts lay within about 3.5 Å of the chosen O, and were followed wherever they relaxed to. A formation energy has the Fermi level at the same method's conduction edge, counts F from ½F₂ at rest, and has Kumagai and Oba's correction for a charge's images. The edges are from a 2×2×2 mesh through Γ. Electrons that spread over more than a quarter of the atoms are the band's, and give no value. Atoms' charges and spins, lengths and harmonic wavenumbers are r²SCAN's, the last with all but the defect's own atoms held. A free energy adds the ideal gases, those atoms' modes and an O₂'s spin states, less the chosen O's three modes for each O of the film that those atoms include or replace, and no other change in the film's vibrations or edges. To see whether the glass itself had relaxed, each of r²SCAN's forms was undone and relaxed, which can miss a gain. A form one hop away wasn't, and may include one. It's the end of a hop that was recorded, and others may end lower. In, Ga and Zn count as bonded to O, F or N within 2.65, 2.35 and 2.5 Å, and to Cl within 0.35 more. Two anions are bonded within 2.1 Å, or 2.3 with Cl. A metal's count of O leaves out an added O₂. Its bond to O is broken or made if it passes that length by 0.15 Å on both sides. Coordinates are in Å from the middle of the defect's anions, or from the O that has most of a lone hole, as are a form's distances to the chosen site and to other forms. The film's change leaves out any atom that is added or taken out, with its bonds.", "film's_making": "The film is modelled by 8 cubic, periodic and stoichiometric cells of 168 atoms, with no surface and no hydrogen of their own. A learned potential cooled each from a melt, at 10 K/ps from 1,900 to 700 K, at no pressure. r²SCAN relaxed the cells to zero pressure, though a cube keeps a shear stress of about 1 GPa, and aged them: it put a vacancy (neutral, and +2) or a proton at each O, or a hydride beside each metal atom, relaxed, undid that and relaxed again, and kept any form that was over 0.04 eV lower with no O–O or metal–metal bond. A wider search can still find lower ones. A sputtered or ALD film isn't made so, and its structure may differ.", "known_errors": "At 30 sites of ten such defects in three compositions, r²SCAN's search was repeated with up to twice the starts and other random shakes. Of their 55 forms, 51 kept their energy within 0.05 eV. The other four differed by 0.3 to 0.5 eV (20 to 35% of r²SCAN's mean gap), two each way, so a search can miss a lower form. In cells four times as large, relaxed again in r²SCAN at the lower cutoff and with no new search, 55 formation energies moved by 0.13 eV, and 39 levels by 0.12 (root mean squares; both about 9% of that gap). Those of charged added O, of two holes and of two trapped electrons moved by up to 0.5. At the same structures, 16 r²SCAN levels differed in VASP by 0.04 eV, and 47 formation energies by 0.08 (root mean squares; 3 and 6% of that gap).", "lab_check": "No energy or level of this defect in an amorphous film was compared with a measurement, so those and their trends with composition are unchecked. In crystals, the enthalpies of making ZnF₂ and GaF₃ from their metals' oxides and F₂, with O₂ given off, were compared with measured ones, at 298 K and with r²SCAN's harmonic modes. HSE06's were 2.5% off (0.05 eV for each F; a root mean square), within our bar of 0.2 eV, r²SCAN's and DD-PBE0's 3%, and HISS's 6%. HSE06's gap of amorphous InGaZnO₄ is 21% under measured ones, and DD-PBE0's and HISS's are 8 to 9% over.", "cell": {"atoms": "In24 Ga24 Zn24 O96", "side_Å": 12.93, "film's_density_g/cm³": 5.84}, "site": "cell 1, site 94, an O that was chosen at random, apart from its cell's others", "cell's_gap_eV": {"r²SCAN": 1.29, "HSE06": 2.4, "DD-PBE0": 3.35, "HISS": 3.29, "HSE06, relaxed": 2.44}, "calculated_static_permittivity_in_the_correction": 13.1, "charges": [{"charge": "−1", "starting_structures": "54", "it_is": "a fluoride ion", "its_anions": [{"atom": "F", "its_metals_(and_how_many_O_each_has)": "Zn at 1.98 Å (4 O), In at 2.23 Å (4 O), Zn at 2.36 Å (4 O), Zn at 2.39 Å (4 O)", "Bader_charge_e": -0.8}], "from_the_chosen_site_Å": 5.66, "film's_change": {"furthest_move": "O by 0.59 Å", "move_over_0.5_Å": "1 O and 1 Zn", "bonds_broken": "1 In–O and 2 Zn–O", "bonds_made": "1 Ga–O and 2 Zn–O"}, "atoms_within_3.5_Å_xyz": "F 0.00 0.00 0.00; Zn -1.65 0.41 -1.02; In 1.23 0.34 -1.83; Zn 1.33 1.54 1.20; Zn 1.63 -1.49 0.91; O 1.80 1.90 -0.61; O 2.30 -1.09 -0.85; O -2.26 -1.43 -0.53; O -0.39 1.92 1.90; Ga -1.62 -1.97 1.17; O 1.79 -0.05 2.19; O -0.56 -0.24 -2.81; O 0.08 -2.73 0.93; O -1.21 2.23 -1.89; O -1.66 -0.87 2.66; O -3.08 1.41 -0.10", "its_own_atoms'_wavenumbers_cm⁻¹": [374, 296, 237], "formation_energy_eV": {"r²SCAN": -3.34, "HSE06": -3.35, "DD-PBE0": -3.8, "HISS": -4.0, "HSE06, relaxed": -3.39}, "of_which_the_images'_correction_in_r²SCAN_eV": 0.07, "to_add_for_a_free_energy_eV": {"against": "1 bar of F₂", "100 °C": 0.33}}], "notes": ["At charge −1, the film doesn't go back once the defect is undone, but in r²SCAN stays 0.10 eV over where it began."], "note_on_the_runs": "A run of rough relaxations has up to four, with the time of all and the steps of the longest.", "run_times": ["rough r²SCAN relaxations of a search, in our DFT code, 15 runs (169 atoms): 51 to 2,076 s each on 8 vCPUs (AMD EPYC, Intel Xeon).", "relaxations with a learned potential, and not DFT (169 atoms): 3 s on one shared H100.", "rough r²SCAN relaxations of a search, in our DFT code, 2 runs (168 atoms): 51 to 202 s each on 4 vCPUs (AMD EPYC).", "r²SCAN relaxation and single point, in our DFT code, 3 runs (168 to 169 atoms): 214 to 591 s each on 8 vCPUs (AMD EPYC, Intel Xeon).", "single points in HSE06, DD-PBE0, HISS, with the search for lower states, in our DFT code (169 atoms): 42 s on one H100.", "HSE06 relaxation and single point, in our DFT code (169 atoms): 26 s on one H100.", "r²SCAN force constants by finite differences, in our DFT code, 2 runs (168 to 169 atoms): 167 to 207 s each on 8 vCPUs (AMD EPYC).", "the molecule F₂ in each method, with its modes, in our DFT code (2 atoms): 120 s on 8 vCPUs (AMD EPYC).", "single points in HSE06, DD-PBE0, HISS, with the search for lower states, in our DFT code (168 atoms): 60 s on one H200.", "HSE06 relaxation and single point, in our DFT code (168 atoms): 20 s on one H200.", "single points in r²SCAN, HSE06, DD-PBE0, HISS, with the search for lower states, in our DFT code (168 atoms): 117 s on one H200.", "single points in HSE06, with the search for lower states, in our DFT code (168 atoms): 53 s on one H200."]}